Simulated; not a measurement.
{"material": "bilayer LuCl(OH)₂ (group 62)", "family": "bilayers of layered halides, oxides and other crystals", "design": {"layer": "LuCl(OH)2 (group 62)"}, "joint": "bilayer LuCl(OH)₂ (group 62)", "method": "Two layers in vacuum, at 0 K, with their atoms and lattice relaxed in r²SCAN+rVV10 (PAW, 500 eV, and 700 eV for the lattice). They are also pressed up to 1.2 Å closer and relaxed again, and the lower minimum is kept. Stiffnesses are those between the layers' centres of mass, with each plane of atoms free to move as a whole, and that for shear is the mean of two directions. The parted layers keep the joint's lattice. Where a crystal has two unlike gaps that alternate, only one is calculated. Band gaps are found on a k-mesh, where any spin–orbit shift is r²SCAN's, and any shift to HSE06 is interpolated from a mesh that may be coarser. Energies and forces have no spin–orbit coupling or dipole correction. No other stacking, magnetic order or charge-density wave is sought.", "check_against_measurements": {"summary": "The gap was compared with those of 43 bulk crystals (Crystallography Open Database), 36 of them with halogens outermost. On the 40 that gave a value it was 0.02 Å too wide on average, and 0.11 Å off in a change between two of them, against 1.0 Å for predicting none. Only three had gaps under 2 Å, which came out about 0.16 Å too narrow, and without them the error is 0.09 Å against 0.46. All but one had at most 8 atoms in a layer's cell, as only half of the list does. The comparison leaves out hydroxides, which are unchecked, and five layers with pnictogens outermost that had been compared earlier, one of which was 1.1 Å wider than its bulk crystal. The stiffnesses were compared with 13 crystals' each, nearly all from a bulk crystal's elastic constants or vibrations, which needn't be a bilayer's. A change in the shear stiffness was off by a factor of 2.3, against 2.7 for predicting none, and one in the normal stiffness by a factor of 2.6, which is no better than predicting none. Without that same pnictogen the factors are 1.5 and 1.9. The work of separation is unchecked.", "properties": {"gap between the layers": {"bar": "met", "least_change_taken_as_resolved": "0.35 Å"}}, "failed": {"normal stiffness": "an error in a change of 0.96 in the logarithm, against a bar of 0.25 and 0.88 for predicting no change"}}, "start": "The layers began as they lie in a measured crystal, of space group 62 (the Crystallography Open Database's entry 4315702; Zehnder et al., Inorganic Chemistry, 2010). Their gap began at 0.97 Å. Once relaxed, they were pressed 1.0 Å closer and relaxed again, which led to the same energy, within 0.002 J/m².", "spins": "The calculation has no spin polarisation, since parallel spins didn't lower the energy of one layer, as it began, by over 5 meV a cell.", "k_mesh": [16, 9], "values": {"normal_stiffness_GPa_per_nm": 164.9, "breathing_mode_per_cm": 49.1, "breathing_mode_share_of_rigid_motion": 0.98, "shear_stiffness_GPa_per_nm": 50.2, "shear_modes_per_cm": [25.4, 28.4], "gap_between_outermost_nuclei_angstrom": 0.919, "nearest_atoms": "H–Cl", "nearest_distance_angstrom": 2.42, "work_of_separation_J_per_m2": 0.787, "rigid_pull_angstrom_and_J_per_m2": [[-0.36, 0.202], [-0.18, 0.0417], [0.0, 0.0], [0.18, 0.0283], [0.36, 0.0938], [0.54, 0.1752], [0.72, 0.2598], [0.9, 0.3406], [1.08, 0.4141]], "one_layer_as_it_lies_in_the_joint": {"method": "HSE06 plus r²SCAN's spin–orbit shift", "band_gap_eV": 5.48}, "bilayer": {"method": "HSE06 plus r²SCAN's spin–orbit shift", "band_gap_eV": 6.03}}, "structure_before_relaxing": {"lattice_angstrom": [[3.509, 0.0, 0.0], [0.0, 6.184, 0.0], [0.0, 0.0, 25.92]], "symbols": ["Lu", "O", "Lu", "O", "Cl", "O", "O", "H", "Cl", "H", "H", "H", "Lu", "O", "Lu", "O", "Cl", "O", "O", "H", "Cl", "H", "H", "H"], "positions_angstrom": [[2.632, 4.639, 10.479], [0.877, 3.895, 9.223], [0.877, 1.545, 9.137], [0.877, 6.179, 10.815], [0.877, 3.793, 12.473], [2.632, 2.289, 10.393], [2.632, 0.005, 8.8], [0.877, 4.143, 8.345], [2.632, 2.391, 7.142], [0.877, 0.247, 11.611], [2.632, 2.041, 11.27], [2.632, 5.937, 8.005], [0.877, 1.547, 15.441], [0.877, 5.381, 15.527], [2.632, 4.637, 16.783], [2.632, 3.087, 15.105], [2.632, 0.701, 13.447], [2.632, 0.803, 16.697], [0.877, 3.097, 17.12], [0.877, 5.133, 14.65], [0.877, 5.483, 18.778], [2.632, 3.339, 14.309], [2.632, 1.051, 17.575], [0.877, 2.845, 17.915]], "layer": [0, 0, 0, 0, 0, 0, 0, 0, 0, 0, 0, 0, 1, 1, 1, 1, 1, 1, 1, 1, 1, 1, 1, 1]}, "structure": {"lattice_angstrom": [[3.4782, 0.0, 0.0], [0.0, 6.1488, 0.0], [0.0, 0.0, 25.92]], "symbols": ["Lu", "O", "Lu", "O", "Cl", "O", "O", "H", "Cl", "H", "H", "H", "Lu", "O", "Lu", "O", "Cl", "O", "O", "H", "Cl", "H", "H", "H"], "positions_angstrom": [[2.609, 4.617, 10.501], [0.87, 3.883, 9.262], [0.87, 1.565, 9.131], [0.87, 6.151, 10.804], [0.87, 3.787, 12.501], [2.609, 2.272, 10.42], [2.609, -0.035, 8.757], [0.87, 4.2, 8.353], [2.609, 2.385, 7.202], [0.87, 0.319, 11.72], [2.609, 1.896, 11.313], [2.609, 5.853, 7.829], [0.87, 1.542, 15.419], [0.87, 5.346, 15.5], [2.609, 4.64, 16.789], [2.609, 3.077, 15.116], [2.609, 0.712, 13.419], [2.609, 0.808, 16.658], [0.87, 3.039, 17.163], [0.87, 4.97, 14.607], [0.87, 5.459, 18.718], [2.609, 3.394, 14.2], [2.609, 1.126, 17.567], [0.87, 2.779, 18.091]], "layer": [0, 0, 0, 0, 0, 0, 0, 0, 0, 0, 0, 0, 1, 1, 1, 1, 1, 1, 1, 1, 1, 1, 1, 1]}, "run_times": ["r²SCAN+rVV10 single points, 2 runs (12 atoms): 17 to 22 s each on 16 vCPUs (AMD EPYC, Intel Xeon).", "r²SCAN+rVV10 relaxation of the lattice in the DFT code, 2 runs (24 atoms): 544 to 677 s each on 16 vCPUs (AMD EPYC).", "r²SCAN+rVV10 relaxation, 3 runs (12 to 24 atoms): 70 to 223 s each on 16 vCPUs (AMD EPYC, Intel Xeon).", "r²SCAN+rVV10 single points, 21 runs (24 atoms): 107 to 874 s each on 16 vCPUs (AMD EPYC, Intel Xeon).", "r²SCAN+rVV10 band edges, 4 runs (12 to 24 atoms): 11 to 35 s each on 16 vCPUs (AMD EPYC).", "r²SCAN spin–orbit band edges (12 atoms): 81 s on 16 vCPUs (AMD EPYC).", "HSE06 band edges, 2 runs (12 to 24 atoms): 98 to 177 s each on 16 vCPUs (AMD EPYC).", "r²SCAN spin–orbit band edges (24 atoms): 137 s on 60 vCPUs (AMD EPYC)."]}